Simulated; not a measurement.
{"formula": "La2AuZn", "space_group": "Pmma", "property": "Mössbauer parameters", "of": {"nucleus": "197Au"}, "method": {"name": "r²SCAN", "program": "dft", "known_error": "Those of linear gold(I) were 11 to 38% too small, and those of square-planar gold(III) up to 1.9 mm/s off, most of all where the measured one is near zero."}, "notes": ["Spin–orbit coupling is left out, which can move the gradients at and beside Au. In our tests it moved some heavy elements' by next to nothing, and Bi's in Bi₂Se₃ by over half.", "The line was fitted to shifts from −1.47 to +2.45 mm/s, so one outside that range may be further off."], "caution": "The crystal's structure or ground state is in some doubt; see the notes after the results.", "values": {"sites": {"Au": {"isomer_shift_mm_per_s": null, "quadrupole_splitting_mm_per_s": -0.5, "Vzz_1e21_V_per_m2": -4.6, "asymmetry": 0.33, "Vzz_axis": "along a"}}}, "structure": {"cell": {"a": 5.302, "b": 3.784, "c": 10.638}, "sites": [["La", "2e", 0.25, 0, 0.1245], ["La", "2e", 0.25, 0, 0.628], ["Au", "2f", 0.25, 0.5, 0.8702], ["Zn", "2f", 0.25, 0.5, 0.3869]], "relaxed_in": "r²SCAN", "starting_structure": "a calculated one from the Alexandria database"}, "ground_state": {"method": "r²SCAN", "program": "dft", "energy_above_hull_meV_per_atom": 24, "magnetic_order": "none"}, "notes_on_the_results": {"notes": ["The parameters are for atoms at rest. Velocities are for the γ ray of 77.3 keV. The splitting has the sign of eQVzz, for the ground level's tabulated quadrupole moment Q of +547 mb (Stone, IAEA, INDC(NDS)-0833, 2021).", "At Au the isomer shift comes out as +6.82 mm/s.", "At Au, a coarser mesh of k-points changes the quadrupole splitting by 0.04 mm/s.", "By Löwdin's projections in the DFT code, Au's d orbitals hold 9.59 electrons, and dxy + dx²−y² − (dxz + dyz)/2 − dz² is 0.00, with z along the axis of Vzz. These counts move charge from anions to cations, so they compare only between sites with like neighbours, and to about 0.03 electron. A positive imbalance makes Vzz more positive, but uneven p orbitals, which aren't counted, often outweigh it.", "The isomer shift is against a source in Pt, from the density at the nucleus by a straight line that is fitted to the measured shifts of 12 sites. It misses those by nearly a fifth of their range, so the shift isn't given as a value.", "The remaining notes are on the crystal's structure and ground state.", "Learned potentials relaxed some other structures of this formula and put them higher, and DFT didn't calculate them, so one may still be lower."]}, "run_times": {"this_property": ["r²SCAN single point with electric field gradients (8 atoms, 1,872 k-points): 93 s on 4 vCPUs (Intel Xeon).", "r²SCAN single point with electric field gradients on a coarser k-mesh as a check (8 atoms, 864 k-points): 89 s on 4 vCPUs (Intel Xeon).", "r²SCAN single point (8 atoms, 420 k-points): 35 s on 4 vCPUs (AMD EPYC).", "Together these used 14 vCPU-minutes."]}}